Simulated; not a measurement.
{"formula": "BaCaAu2In", "space_group": "I-4m2", "property": "electric field gradients and quadrupole couplings", "method": {"name": "r²SCAN", "program": "dft", "known_error": "These runs use's own PAW data, which differ from the ground state's."}, "notes": ["The gradients are for atoms at rest. Vzz is the tensor's principal value of largest size. A coupling is the size of eQVzz/h, for the isotope's tabulated quadrupole moment Q (Stone, IAEA, INDC(NDS)-0833, 2021).", "Spin–orbit coupling is left out, which can move the gradients at and beside Au and In. In our tests it moved some heavy elements' by next to nothing, and Bi's in Bi₂Se₃ by over half."], "caution": "Some of these results are doubtful; see the notes after them.", "structure": {"cell": {"a": 4.62, "c": 13.14}, "sites": [["Ba", "2a", 0, 0, 0], ["Ca", "2c", 0, 0.5, 0.25], ["Au", "4e", 0, 0, 0.3931], ["In", "2d", 0, 0.5, 0.75]], "relaxed_in": "r²SCAN", "starting_structure": "a calculated one from the Alexandria database"}, "values": {"sites": {"Ba": {"Vzz_1e21_V_per_m2": 7.3, "asymmetry": 0.0, "isotope": "137Ba", "quadrupole_coupling_size_MHz": 41.6, "highest_NQR_line_MHz": 20.8}, "Ca": {"Vzz_1e21_V_per_m2": 2.47, "asymmetry": 0.0, "isotope": "43Ca", "quadrupole_coupling_size_MHz": 2.44, "highest_NQR_line_MHz": 0.522}, "Au": {"Vzz_1e21_V_per_m2": 34.8, "asymmetry": 0.52, "Vzz_axis": "at right angles to c", "isotope": "197Au", "quadrupole_coupling_size_MHz": 460, "highest_NQR_line_MHz": 240}, "In": {"Vzz_1e21_V_per_m2": -1.01, "asymmetry": 0.0, "isotope": "115In", "quadrupole_coupling_size_MHz": 18.8, "highest_NQR_line_MHz": 3.13}}}, "ground_state": {"method": "r²SCAN", "program": "dft", "energy_above_hull_meV_per_atom": 57, "magnetic_order": "none"}, "notes_on_the_results": {"notes": ["By Löwdin's projections in the DFT code, Au's d orbitals hold 9.67 electrons, and dxy + dx²−y² − (dxz + dyz)/2 − dz² is 0.00, with z along the axis of Vzz. These counts move charge from anions to cations, so they compare only between sites with like neighbours, and to about 0.03 electron. A positive imbalance makes Vzz more positive, but uneven p orbitals, which aren't counted, often outweigh it.", "The gradient at Au is less sure than the known error says. Those of linear gold(I) were 11 to 38% too small, and those of square-planar gold(III) up to 1.9 mm/s off, most of all where the measured one is near zero.", "At Ba, Ca and In, a coarser mesh of k-points may change the gradient by up to a quarter, or by 0.04 × 10²¹ V/m² where it is small."]}, "run_times": {"this_property": ["r²SCAN single point with electric field gradients (5 atoms, 3,087 k-points): 84 s on 4 vCPUs (Intel Xeon).", "r²SCAN single point with electric field gradients on a coarser k-mesh as a check (5 atoms, 1,600 k-points): 48 s on 4 vCPUs (Intel Xeon).", "r²SCAN single point (5 atoms, 800 k-points): 26 s on 4 vCPUs (Intel Xeon).", "Together these used 11 vCPU-minutes."]}}